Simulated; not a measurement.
{"molecule": "CuF(OH)", "what": "The cross section and rate for the ionisation of fluoro(hydroxo)copper by electrons, with its polarisability, in the gas", "formula": "HCuFO", "ligands": {"OH": "hydroxo"}, "about": "Each species is calculated as one molecule in vacuum, in its lowest form found. Molecules are chosen to fill series, and some have never been made.", "series": ["The ions of MF(OH), in the gas", "The ions of Cu(OH)X, in the gas", "The ions of CuFX, in the gas", "The ions of CuF₂₋ₙ(OH)ₙ, in the gas"], "method": {"structure": "The lowest form found of the neutral, a doublet, from starts that the learned potential OrbMol-v2 proposed. It was relaxed in ωB97X-D3(BJ), in PySCF.", "cross_section": "The binary-encounter-Bethe (BEB) model of Kim and Rudd (Phys. Rev. A 50, 3954), a formula with no fitted constant, on the binding and kinetic energies of Hartree–Fock orbitals from PySCF 2.15.1. Those are in def2-TZVP. The level with the largest share (55%) of the orbital that ωB97X-D3(BJ)'s ion lacks is moved to ωB97M-V's vertical ionisation energy, as is any that lies above that, and the others keep Hartree–Fock's energies, which are often too deep. The rates depend strongly on those levels, so they're rougher than the peak. It's the total over all the ions that a collision gives, but leaves out excitation followed by autoionisation. Orbitals of like energies are listed together. Atoms beyond Ne have that basis uncontracted, and SBKJC core potentials, after Huo and Kim (Chem. Phys. Lett. 319, 576). Ionisation from those cores is left out.", "on_G₀W₀'s_levels": "The same sum, on ωB97X-D3(BJ)'s orbitals in that basis, with their binding energies from PySCF's G₀W₀ (density-fitted, by analytic continuation), and with no level moved. Each estimates a band of the photoelectron spectrum, without spin–orbit coupling, though beyond about 20 eV a real band often breaks up into satellites. Levels that DFT puts deeper than 40 eV only keep DFT's energies, and are marked so. A level's make-up is Löwdin's, in the free atoms' orbitals. Each spin has levels of its own, which only roughly stand for the ion's multiplets.", "dipole_and_polarisability": "ωB97M-V without its VV10 term, in PySCF, with all electrons in x2c-TZVPPall and diffuse functions. The polarisability is the electronic part alone, from the dipole in small static fields."}, "checks_against_measurements": ["On 1 measured peak cross section of a transition metal's compound, BEB on Hartree–Fock's levels is off by 0.30 Å² (2.0%), but that is too few to judge. BEB on G₀W₀'s levels is off by 9.7%.", "The rates, and the cross sections away from the peak, aren't checked.", "On 23 measured first photoelectron bands of transition metals' compounds (mostly closed shells), G₀W₀ is off by a mean of 0.25 eV (2.6%) and at most 0.7 eV, which passes the limit of 5% that was set beforehand. Their deeper levels aren't checked.", "On 16 measured polarisabilities (of hydrides, halides, three metallocenes and OsO4), ωB97M-V is off by a mean of 0.31 Å³ (3.6%), which passes the limit of 6% that was set beforehand, as do its trends. It had no case like this one, so this counts as unchecked."], "vertical_ionisation_energy_eV": {"ωB97M-V": 11.36, "PBE0-D3(BJ)": 11.22, "r²SCAN-D4": 11.05, "B2GP-PLYP-D3(BJ)": 11.4, "CCSD(T)": 11.45}, "Hartree–Fock_orbitals_[binding_eV,kinetic_eV,electrons]": [[13.2, 57.4, 1], [13.5, 69.6, 3], [15.5, 108.7, 1], [15.6, 96.5, 1, "moved to the ionisation energy"], [15.7, 106.3, 1, "moved to the ionisation energy"], [15.8, 83.4, 2], [15.9, 102.7, 1], [17.1, 75.0, 2], [19.8, 257.5, 2], [20.5, 240.3, 1], [21.2, 267.9, 2], [21.7, 256.6, 1], [21.8, 223.6, 1], [22.4, 233.4, 1], [24.0, 273.4, 1], [35.3, 74.4, 2], [40.7, 105.4, 2], [96.5, 138.3, 2], [98.9, 138.4, 2], [101.8, 139.7, 2], [146.4, 72.6, 1], [149.7, 73.0, 1], [559.0, 794.5, 2], [713.5, 1013.4, 2]], "BEB_cross_section_Å²": {"12 eV": 0.0273, "15 eV": 0.294, "20 eV": 1.16, "30 eV": 2.77, "50 eV": 4.5, "70 eV": 5.24, "100 eV": 5.58, "200 eV": 5.22, "500 eV": 3.61, "1000 eV": 2.36}, "its_peak": {"eV": 115, "Å²": 5.61}, "BEB_rate_coefficient_for_Maxwellian_electrons_m³_per_s": {"kT = 2 eV": {"value": 4.2e-17, "with_the_methods'_highest_and_lowest_ionisation_energies": [4.1e-17, 4.7e-17]}, "kT = 3 eV": {"value": 4.8e-16, "with_the_methods'_highest_and_lowest_ionisation_energies": [4.8e-16, 5.1e-16]}, "kT = 5 eV": {"value": 4.1e-15, "with_the_methods'_highest_and_lowest_ionisation_energies": [4.1e-15, 4.3e-15]}, "kT = 10 eV": {"value": 2.7e-14, "with_the_methods'_highest_and_lowest_ionisation_energies": [2.7e-14, 2.8e-14]}}, "on_G₀W₀'s_levels": {"G₀W₀_levels_[binding_eV,kinetic_eV,electrons,make-up]": [[11.9, 133.1, 1, "43% O 2p, 29% Cu 3d"], [12.2, 89.4, 1, "53% O 2p, 32% F 2p"], [12.3, 135.3, 1, "41% O 2p, 27% Cu 3d"], [12.4, 162.2, 1, "47% F 2p, 39% Cu 3d"], [12.5, 116.4, 1, "56% O 2p, 30% F 2p"], [12.8, 147.7, 1, "52% F 2p, 32% Cu 3d"], [13.6, 85.2, 2, "54% F 2p, 38% O 2p"], [13.6, 109.7, 1, "59% F 2p, 27% Cu 3d"], [13.7, 76.2, 1, "64% F 2p, 35% O 2p"], [14.0, 255.4, 2, "93% Cu 3d"], [14.6, 172.3, 1, "52% Cu 3d, 32% F 2p"], [14.6, 271.7, 1, "100% Cu 3d"], [14.8, 215.2, 2, "72% Cu 3d"], [15.5, 159.8, 1, "49% Cu 3d, 24% F 2p"], [15.9, 174.0, 1, "56% Cu 3d"], [16.1, 236.5, 1, "86% Cu 3d"], [17.9, 104.6, 2, "53% O 2p, 27% Cu 3d"], [30.9, 75.0, 1, "77% O 2s"], [31.6, 76.2, 1, "77% O 2s"], [34.5, 106.9, 2, "94% F 2s"], [82.5, 137.7, 4, "100% Cu 3p", "DFT's"], [84.2, 138.3, 2, "100% Cu 3p", "DFT's"], [127.0, 72.3, 2, "100% Cu 3s", "DFT's"], [523.8, 793.9, 2, "100% O 1s", "DFT's"], [672.1, 1012.9, 2, "100% F 1s", "DFT's"]], "BEB_cross_section_Å²": {"12 eV": 0.0013, "15 eV": 0.361, "20 eV": 1.46, "30 eV": 3.2, "50 eV": 5.09, "70 eV": 5.91, "100 eV": 6.36, "200 eV": 6.08, "500 eV": 4.29, "1000 eV": 2.83}, "its_peak": {"eV": 122, "Å²": 6.43}, "BEB_rate_coefficient_for_Maxwellian_electrons_m³_per_s": {"kT = 2 eV": 4.9e-17, "kT = 3 eV": 5.8e-16, "kT = 5 eV": 5e-15, "kT = 10 eV": 3.2e-14}, "agreement": "Its first level, at 11.91 eV, is 5% above ωB97M-V's vertical ionisation energy. Its peak is 15% above that on Hartree–Fock's levels, and its rate at kT = 3 eV is 20% above theirs."}, "in_ωB97M-V": {"dipole_moment_D": 2.67, "mean_polarisability_Å³": 5.18}, "atoms_in_ωB97X-D3(BJ)_Å": "Cu 0.000 0.000 0.000; F 1.542 -0.473 -0.640; O -1.569 0.450 0.581; H -1.639 0.813 1.471", "run_times": ["ωB97X-D3(BJ) relaxations of a neutral species, with its vibrations, and its single points in four functionals and with spin–orbit coupling, and its ions at that structure, its Hartree–Fock orbitals and its dipole in small fields, in PySCF (4 atoms): 409 s on 4 vCPUs (AMD EPYC).", "ωB97X-D3(BJ) single points of a neutral and its cation, with the neutral's Hartree–Fock orbitals and G0W0 levels, in PySCF (4 atoms): 76 s on 4 vCPUs (Intel Xeon)."]}